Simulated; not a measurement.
{"formula": "Nb4FeP", "space_group": "P4/mcc", "property": "electron–phonon coupling and superconductivity", "method": {"name": "An attempt at harmonic phonons and their coupling to the electrons by linear response in r²SCAN, without spin–orbit coupling, and then at the isotropic Eliashberg equations, with an assumed μ* of 0.13, the conventional value (arXiv:cond-mat/9604124), which we take at the phonons' root mean square energy", "program": "dft", "known_error": "In our tests on 39 superconductors it gave 0.3 to 5.5 times the measured transition temperature, and typically 1.3 times, on 20 its λ was typically 1.5 times the value inferred from experiment, and a few metals that hardly superconduct, or don't, got transitions of up to 12 K."}, "notes": ["Spin fluctuations are left out, and if they are strong here they would lower the transition, or remove it.", "The remaining notes are on the crystal's structure and ground state.", "r²SCAN puts the magnetic metals Cr, Fe and Co too low in energy beside many of their compounds, so one that has been made can seem unstable, most of all where that element is among its competing phases.", "r²SCAN can give a metal moments that are too large, or that the real one lacks, and can choose the wrong order."], "caution": "Some of these results are doubtful; see the notes after them.", "values": {"electron_phonon_coupling_lambda": null, "superconducting_temperature_K": null}, "structure": {"cell": {"a": 6.168, "c": 4.992}, "sites": [["Nb", "8m", 0.1622, 0.3378, 0], ["Fe", "2a", 0, 0, 0.25], ["P", "2c", 0.5, 0.5, 0.25]], "relaxed_in": "r²SCAN", "starting_structure": "a calculated one from the Materials Project"}, "ground_state": {"method": "r²SCAN", "program": "dft", "energy_above_hull_meV_per_atom": 131, "magnetic_order": "ferromagnetic"}, "notes_on_the_results": {"notes": ["No value is given. The ground state has moments, which a run in PBEsol didn't keep, and this calculation is of the crystal without them.", "The run's numbers follow all the same. They may be far off.", "The DFT code relaxed the crystal again in r²SCAN, where its volume is 0.6% smaller and its cell's proportions change by 4%. Linear response gave its harmonic phonons and their coupling to the electrons, on a mesh that stands for a supercell 12 Å wide. The electrons' smearing of 0.4 eV, with which the phonons were calculated, can hide a weak charge-density wave. For the sums over the Fermi surface, the phonons and their coupling were interpolated onto a much denser mesh.", "Coupling: λ = 1.23, with 0.99 states per eV per atom at r²SCAN's Fermi level. The density of states is averaged over much less than 0.1 eV, and a mean over that range differs from it. The phonons that couple have a logarithmic mean of 15.5 meV and a root mean square of 18.1 meV, so λ⟨ω²⟩ = 404 meV². That product goes inversely as the mass of the atoms that move, so it weighs light atoms most, and compares the strength of scattering only between crystals of like masses. The highest phonon is 43.5 meV.", "Phonons under 14.6 meV give half of λ. By wavevector, the 45% of the zone that couples most strongly gives half. The three lowest of the 36 branches give 25%. By the atoms that move, Nb gives 0.89, Fe gives 0.27 and P gives 0.07.", "Transition: the isotropic Eliashberg equations give 15.1 K with an assumed repulsion of μ* = 0.13 at the phonons' root mean square energy, 17.4 K with 0.10 and 12.9 K with 0.16. McMillan's formula gives 14.8 K, and Allen and Dynes's 16.0 K.", "The anisotropic equations, which let the gap vary over the Fermi surface as it can in a clean crystal, and follow the density of states away from the Fermi level, give 16.3 K. At a quarter of that temperature, the middle 90% of the states at the Fermi level have gaps of 2.29 to 3.53 meV, a spread of 44% of their mean.", "The coupling makes the electrons 1 + λ = 2.23 times as heavy, and with that their heat capacity over the temperature is γ = 31.13 mJ/(mol K²) per formula unit. The bands alone give a plasma energy of E = 2.6 eV and a Fermi speed of v = 0.21 × 10⁶ m/s, in the mean over directions. Without defects, the London penetration depth is then ħc√(1 + λ)/E = 112 nm. Mitrović's fit gives a superconducting gap of Δ = 2.66 meV for the isotropic transition, and so a coherence length of ħv/(πΔ(1 + λ)) = 7.26 nm.", "With an eighth of the points on the mesh for the Fermi surface, λ comes out within 1%, and the transition within 0.1 K. The full mesh's density of states is within 3% of the converged one. The phonons' own mesh wasn't refined. At q = (0.5, 0, 0) and q = (0.5, 0, 0.5) in the reciprocal axes of the cell that is given, where a distortion would double the primitive cell, the phonons are merely interpolated, so an instability there could be missed."]}, "run_times": {"this_property": ["r²SCAN single point, 2 runs (12 atoms): 6 s (48 k-points) and 22 s (448 k-points) on 4 vCPUs (AMD EPYC).", "r²SCAN relaxation (12 atoms, 180 k-points, 6 steps): 12 s on 16 vCPUs (AMD EPYC).", "r²SCAN DFPT electron–phonon coupling with its ground state, Boltzmann resistivity and Eliashberg equations (12 atoms, 216 k-points, 8-point q-mesh, 4,096-point fine k- and q-mesh): 35 min on 60 vCPUs (Intel Xeon).", "Together these used 35 vCPU-hours."]}}